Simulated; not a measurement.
{"step": "CH3CO* → CH2CO* + H*", "face": "RuAl(110)", "about": "Part of a network of reactions for the thermal atomic layer deposition of RuAl on itself. The slab was cut from the crystal at rev-vdW-DF2's lattice (a = 2.993 Å), and is 6.3 Å thick, with its lowest 50% of atoms held and Al and Ru outermost. In rev-vdW-DF2 its surface energy is 42% above that of the lowest face that was tried, (100), at chemical potentials midway between those of the film's equilibria with its two neighbouring solids. In rev-vdW-DF2's tests of this slab with Cl, CO and an adatom, a finer k-mesh than the energies' moved an energy of adsorption by up to 0.007 eV (0.4%), a wider cell (where the site was the same) by 0.01 eV (0.6%), and more held layers by 0.05 eV (2.7%), where the percentages are of those energies' mean size. The clean slab has no moment in rev-vdW-DF2, but r²SCAN+rVV10 has a magnetic state that is 1 meV an atom lower, which isn't used.", "method": "Plane-wave PAW DFT in our DFT code. rev-vdW-DF2 made the structures and vibrations, from starts that learned potentials proposed, and r²SCAN+rVV10, optB88-vdW and RPBE are single points on those structures. optB88-vdW is close kin to rev-vdW-DF2, so their agreement shows little, and RPBE has no dispersion, so it binds large fragments too weakly. A star marks what is adsorbed. Each fragment is alone in its cell on a clean face, where a film that grows is crowded and rough. Energies are electronic, with no zero-point energy unless they say so. The slab is Al32Ru32, with its lowest 32 atoms held, in a cell of 1.01 nm² by 22.5 Å, with a dipole correction. Its k-mesh is 2×2 shifted for structures and 3×3 for energies, which are extrapolated from a Gaussian smearing of 0.2 eV. Each energy had a search for lower electronic states. rev-vdW-DF2's also tested for a magnet, and the other methods have spin only where it found one. Wavenumbers are with the slab held still, so by the reduced mass the stretch of a bond to one of its atoms is too low, by up to about half where that atom is much the lighter. Reactants and products are each at their lowest found, and apart, from runs that aren't among those timed here. Atoms count as bonded within 1.22 times the sum of their covalent radii plus 0.1 Å, and hollows of different stacking aren't told apart.", "search": "The learned potential PET-MAD began 18 scans and 40 guesses with the bonds half made, and refined the lowest, which it also tried at 24 other places. Another learned potential climbed from 32 copies of the lowest tops. DFT tried 1 of the lowest paths, and a lower one may exist. Moves between sites and conformers are taken to be faster than the step. One calculator jumped between all these structures, which is the likely cause of any warning on its trajectory's energy.", "known_errors": ["Against 15 barriers of small molecules on Ru, Rh, Ir and NiAl, derived from measurements (three are those of functionals that match molecular beams, one of them RPBE), the mean absolute error was 0.41 eV (46% of the mean size) in rev-vdW-DF2, 0.50 (55%) in r²SCAN+rVV10, 0.35 (39%) in optB88-vdW and 0.16 (18%) in RPBE. On average rev-vdW-DF2 put the 7 from the gas 0.56 eV (77%) too low, the 5 splittings on the surface 0.29 eV (31%) too low and the 3 recombinations 0.28 eV (22%) too high. In rev-vdW-DF2, 29 differences between them of over 0.2 eV (0.87 on average) were 58% off, and 86% had the right sign. So rev-vdW-DF2 missed our pass mark (0.2 eV and 25%, with differences under 50% off and 85% right in sign). RPBE met it. Trends between faces are barely tested. No measured case had a halogen, a precursor or a large ligand, or was on Mo or a silicide.", "A random 162 steps were searched again on PET-MAD alone, about three times as hard and from another seed. In rev-vdW-DF2 its top was over 0.1 eV lower (about 14% of a typical barrier) in 24, and that much higher in 11. Only 10 of the lower ones were converged saddles that lead to the products, and those were at most 0.5 eV lower.", "As a test of the program alone, VASP made r²SCAN+rVV10 single points on the same structures for 1099 steps of smaller fragments without spin. Its barriers differed from our DFT code's by a mean 0.004 eV (0.6% of their mean size), and by at most 0.03."], "outcome": "The top is a saddle that was converged on DFT's forces, with a negative curvature along its mode. DFT relaxations from its two sides gave the structures before and after it. Those could stop at 0.05 eV/Å, so either may be a shelf and no true minimum.", "top_above_the_reactants_eV": {"rev-vdW-DF2": 0.51, "r²SCAN+rVV10": 0.49, "optB88-vdW": 0.59, "RPBE": 0.6, "range": "0.11 eV, 20% of their mean size (0.10 eV without RPBE)"}, "reaction_energy_eV": {"rev-vdW-DF2": 0.02, "r²SCAN+rVV10": -0.04, "optB88-vdW": 0.1, "RPBE": 0.14, "range": "0.18 eV, of values near zero (0.14 eV without RPBE)", "signs": "differ"}, "rates": {"about": "By transition-state theory, at kT/h over the highest in free energy of the top and the two sides, with no tunnelling, diffusion or count of equivalent paths. Where two fragments meet, a constant is per site, and is to be multiplied by both coverages. The adsorbate's atoms vibrate harmonically on a rigid slab, with imaginary modes and those under 50 cm⁻¹ raised to that, which understates the entropy of what is loosely bound.", "°C": [200, 300, 400], "forward": {"rev-vdW-DF2_zero_point_change_to_the_top_eV": -0.14, "rev-vdW-DF2_prefactor_over_the_top_at_300_°C_per_s": "4.2e+12", "log10_rate_constant_per_s": {"rev-vdW-DF2": [8.6, 9.4, 9.9], "r²SCAN+rVV10": [8.8, 9.5, 10.0], "optB88-vdW": [7.7, 8.6, 9.2], "RPBE": [7.7, 8.6, 9.2], "range": [1.1, 0.9, 0.8], "range_without_RPBE": [1.1, 0.9, 0.8]}}, "backward": {"rev-vdW-DF2_zero_point_change_to_the_top_eV": 0.0, "rev-vdW-DF2_prefactor_over_the_top_at_300_°C_per_s": "8.8e+12", "log10_rate_constant_per_s": {"rev-vdW-DF2": [7.8, 8.7, 9.4], "r²SCAN+rVV10": [7.3, 8.3, 9.0], "optB88-vdW": [7.6, 8.6, 9.3], "RPBE": [8.1, 9.0, 9.6], "range": [0.8, 0.7, 0.6], "range_without_RPBE": [0.5, 0.4, 0.4]}}}, "in_rev-vdW-DF2": {"apart": {"CH3CO*": "C to 2 Ru; O to 1 Al and 1 Ru", "CH2CO*": "C to 1 Ru; C to 1 Al and 2 Ru; O to 1 Al and 1 Ru", "H*": "H to 2 Ru"}, "along_the_path": {"before": {"eV_against_the_top_on_the_structures_mesh": -0.52, "parting_C1–H2_Å": 1.1, "bonded": "C to 2 Ru; O to 1 Al and 1 Ru"}, "top": {"eV_against_the_top_on_the_structures_mesh": 0.0, "parting_C1–H2_Å": 1.58, "bonded": "C to 1 Ru; H to 1 Ru; C to 1 Al and 2 Ru; O to 1 Al"}, "after": {"eV_against_the_top_on_the_structures_mesh": -0.46, "parting_C1–H2_Å": 2.53, "bonded": "C to 1 Ru; H to 2 Ru; C to 1 Al and 2 Ru; O to 1 Al"}}, "at_the_top": {"bonds_to_the_slab_Å": {"C1–Ru(s)": [2.29], "H2–Ru(s)": [1.68], "C5–Ru(s)": [2.0, 2.11], "C5–Al(s)": [2.46], "O6–Al(s)": [1.88]}, "own_bonds_Å": {"C1–H3": 1.09, "C1–H4": 1.09, "C1–C5": 1.44, "C5–O6": 1.36}, "bader_charge_e": -0.98, "bader_charges_e": {"C1": -0.07, "H2": -0.06, "H3": 0.06, "H4": 0.07, "C5": 0.25, "O6": -1.21}, "work_function_eV": {"clean": 4.91, "with_it": 4.65}, "d_band_centre_of_the_bonded_atoms_when_clean_eV": -0.83, "largest_move_of_a_slab_atom_Å": 0.19, "wavenumbers_cm-1": "822i 131 162 233 336 380 399 470 583 857 914 1032 1071 1263 1412 1797 3007 3097", "structure_Å": "C1 0.00 0.00 2.35; H2 0.64 1.22 1.57; H3 -0.91 0.52 2.66; H4 0.78 -0.06 3.12; C5 -0.11 -1.16 1.50; O6 0.64 -2.28 1.70; Ru(s) 0.53 0.34 0.15; Al(s) 1.55 -2.24 0.05; Ru(s) -1.21 -2.03 0.08"}}, "run_times": ["a search for a fragment's poses with the learned potential PET-MAD (70 atoms): 521 s on 16 vCPUs (Intel Xeon).", "a search for a step's saddles with the learned potential PET-MAD (70 atoms): 794 s on 16 vCPUs (Intel Xeon).", "rev-vdW-DF2 search for a saddle and its ends in our DFT code, with the learned potential PET-MAD choosing the steps (70 atoms): 443 s on 16 vCPUs (AMD EPYC).", "rev-vdW-DF2 relaxation of a slab in our DFT code (64 atoms): 22 s on 16 vCPUs (AMD EPYC).", "rev-vdW-DF2 single point on a slab in our DFT code, with a search for lower electronic states, 3 runs (64 to 70 atoms): 40 to 566 s each on 16 vCPUs (AMD EPYC, Intel Xeon).", "r²SCAN+rVV10 single point on a slab in our DFT code, with a search for lower electronic states, 2 runs (64 to 70 atoms): 60 to 85 s each on 16 vCPUs (AMD EPYC).", "optB88-vdW single point on a slab in our DFT code, with a search for lower electronic states, 2 runs (64 to 70 atoms): 61 to 122 s each on 16 vCPUs (Intel Xeon).", "RPBE single point on a slab in our DFT code, with a search for lower electronic states, 2 runs (64 to 70 atoms): 22 to 27 s each on 16 vCPUs (AMD EPYC, Intel Xeon).", "searches for saddles and their ends with a learned potential, and not DFT (70 atoms): 25 s on one shared H100.", "rev-vdW-DF2 force constants of an adsorbate by finite differences in our DFT code (70 atoms): 616 s on 16 vCPUs (Intel Xeon)."]}